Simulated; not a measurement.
{"formula": "ZnTiSn(PO4)3", "space_group": "R3c", "property": "Bader charges", "method": {"name": "r²SCAN+U (U = 1.4 eV on Ti), with Bader's analysis of the density", "program": "our DFT code", "known_error": "In our tests on over 100 crystals, our DFT code's and VASP's mean charges of an element differed by 0.01 e in the median, and by about 0.3 e at most, in perchlorates, where our DFT code's match a calculation with all the electrons."}, "notes": ["A Bader charge is not an oxidation state: in a salt it's usually smaller, and in an alloy it also counts how the atoms share the space.", "Our own script averages the atoms' charges, and gives any maximum of the density on a bond between two like atoms of a non-metal or metalloid to those atoms.", "The values leave out spin–orbit coupling.", "The remaining notes are on the crystal's structure and ground state.", "r²SCAN+U can choose the wrong magnetic order, or give one to a crystal that really has none.", "A U can give moments to a compound with one d electron that really has none, as it does the metal SrVO₃, and VO₂, whose ions really pair."], "caution": "The crystal's structure or ground state is in some doubt; see the notes after the results.", "structure": {"cell": {"a": 8.685, "c": 20.749}, "sites": [["Zn", "6a", 0, 0, -0.001], ["Ti", "6a", 0, 0, 0.1386], ["Sn", "6a", 0, 0, 0.3508], ["P", "18b", -0.0009, 0.2975, 0.2436], ["O", "18b", 0.0011, 0.2028, 0.3055], ["O", "18b", 0.0128, 0.179, 0.9195], ["O", "18b", 0.1399, 0.4605, 0.8507], ["O", "18b", 0.1644, 0.4836, 0.237]], "relaxed_in": "r²SCAN+U (U = 1.4 eV on Ti)", "starting_structure": "a calculated one from the Materials Project"}, "values": {"mean_charges_e": {"Zn": 1.48, "Ti": 2.16, "Sn": 2.76, "P": 3.91, "O": -1.51}, "mean_basin_volumes_Å3": {"Zn": 10.4, "Ti": 8.1, "Sn": 9.5, "P": 2.8, "O": 15.5}}, "ground_state": {"method": "r²SCAN+U", "program": "our DFT code", "energy_above_hull_meV_per_atom": 47, "magnetic_order": "ferromagnetic", "kind_of_order_is_decided_in_this_method": false}, "notes_on_the_results": {"notes": ["The remaining notes are on the crystal's structure and ground state.", "The magnetic order is undecided, since the lowest states are too close to rank with confidence."]}, "run_times": {"this_property": ["Our DFT code, r²SCAN+U single point with Bader charges (36 atoms, 128 k-points, spin-polarised): 72 s on 16 vCPUs (AMD EPYC)."]}}